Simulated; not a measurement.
{"formula": "Zr4AgIn", "space_group": "Cmmm", "property": "optical response and colour of a metal", "method": {"name": "r²SCAN", "program": "dft", "known_error": "In our tests on 21 metals, its reflectance near 633 nm missed the measured one by 4 percentage points in the median, but by 19 to 28 in copper, TiN and AuAl₂, and in an earlier test by 38 in VN."}, "notes": ["The spectrum is that of independent particles, without local fields or spin–orbit coupling. The free electrons' damping isn't calculated, but taken as 0.1 eV. The transitions between bands are smeared by 0.1 eV, and their lifetimes, which would smooth peaks and dips, are left out.", "A reflectance is a flat surface's at normal incidence, and the colour is that of its mirror reflection in daylight. They and ε are means over polarisations. The film is free-standing and has that mean ε, and the sunlight is AM1.5G. The sphere is far smaller than the wavelength, and a value for a range is a mean over photon energy. The dip is the lowest clear local minimum from 390 to 750 nm, and its place is only rough.", "The lowest plasmon is taken as the first energy at which ε₁ rises through zero with an ε₂ under 2, or under 5 if that zero is sharp. The strongest peak of energy loss can lie far higher. Over 8 eV ε₁ often grazes zero, so the plasmon can be many eV wide, and another zero could have counted. Its energy hasn't been tested against measurement."], "structure": {"cell": {"a": 4.375, "b": 13.695, "c": 4.367}, "sites": [["Zr", "4i", 0, 0.3335, 0], ["Zr", "4j", 0, 0.1651, 0.5], ["Ag", "2a", 0, 0, 0], ["In", "2c", 0.5, 0, 0.5]], "relaxed_in": "r²SCAN", "starting_structure": "a calculated one from the Alexandria database"}, "values": {"unscreened_plasma_energy_of_free_electrons_eV": 3.76, "least_unscreened_plasma_energy_over_polarisations_eV": 3.22, "polarisation_of_plasmon_and_onset": "along c", "lowest_plasmon_eV": 13.03, "interband_onset_eV": null, "reflectance_percent": {"450 nm": 58, "550 nm": 54, "633 nm": 55, "650 nm": 55}, "permittivity_at_633_nm": {"ε1": -0.87, "ε2": 21}, "dip_in_reflectance": {"wavelength_nm": 580, "reflectance_percent": 54}, "interband_ε2": {"0.5 eV": 72, "0.75 eV": 51, "1 eV": 35, "1.25 eV": 30, "1.5 eV": 23, "2 eV": 20, "3 eV": 13, "5 eV": 8.3}, "plasmonic_quality_−ε1/ε2_at_633_nm": 0.04, "colour_CIELAB": {"L*": 79, "a*": 1, "b*": -2, "C*": 3}, "sunlight_absorbed_by_an_opaque_piece_percent": 40, "daylight_through_a_10_nm_film_percent": 23, "width_of_hyperbolic_range_eV": 0.0, "absorption_of_a_small_sphere_in_water_um2_per_um3": {"400 to 700 nm": 16, "700 to 1350 nm": 5.4}, "mean_interband_ε2_from_800_to_2500_nm": 40}, "ground_state": {"method": "r²SCAN", "program": "dft", "energy_above_hull_meV_per_atom": 68, "magnetic_order": "none"}, "notes_on_the_results": {"notes": ["The free electrons' plasma energy is 3.76 eV (4.0 along a, 3.2 along b and 4.0 along c). The plasmon is given for light polarised along c, where the crystal conducts best. That polarisation's ε₁ first rises through zero at 1.93 eV, but with an ε₂ of 18 that is too damped to count as a plasmon. The lowest zero that is sharp, or has little loss, is the plasmon at 13.03 eV.", "For light polarised along c, the ε₂ of the transitions between bands is already over 1 at 0.3 eV, the lowest energy that is looked at, so no onset is given. A clear window, in which it stays under 1 just above the plasmon, is looked for only where the plasmon lies under 5 eV.", "At 633 nm, by axis, ε is 1.0 + 19i along a, −3.9 + 26i along b and 0.31 + 18i along c. Depending on the polarisation, it reflects 52% along a, 61% along b and 52% along c, a contrast of 9 points.", "The absorption of a small sphere of it in water has no strong, clear peak between 0.5 and 5 eV, but rises to 62 μm² per μm³ by 5 eV. The sphere's plasmon needs ε₁ near −3.5 and a small ε₂.", "From 1.87 eV to 2.65 eV, ε₁ is negative for one polarisation and positive for another, and that is the widest of several such stretches. But to count as hyperbolic it has to be larger in size than ε₂ in both, and no such range is 0.05 eV wide. Within that stretch it comes nearest at 2.44 eV, where ε is 1.8 + 19i along a, −7.9 + 18i along b and 3.7 + 19i along c."]}, "run_times": {"this_property": ["r²SCAN single point with independent-particle optics (6 atoms, 480 k-points, 240-point k-mesh for the optics, 100 bands, k·p interpolation between the k-points): 84 s on 4 vCPUs (AMD EPYC)."]}}